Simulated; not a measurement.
{"formula": "GeSiS4", "space_group": "I-4", "property": "second-order optical susceptibility", "method": {"name": "r²SCAN perturbation theory to third order, for the electrons at low frequency with the ions held", "program": "The DFT code, with our own scripts for the figures over directions", "known_error": "In our tests on 17 crystals with gaps over 1.5 eV in r²SCAN, a main entry was typically 15% from the one measured with infrared light and at worst 3 times it, in NaNO₂, and small entries were far rougher."}, "notes": ["The response has local fields but no excitons, and keeps r²SCAN's own gap, which is about 3.1 eV on its k-mesh, though a mesh can miss the band edges.", "d is half of χ⁽²⁾, in Voigt's notation with x, y and z along a, b and c. Symmetry, and Kleinman's at low frequency, gives the entries that aren't listed, and all change sign in the inverted crystal.", "A powder's d is Kurtz and Perry's root mean square over orientations, which ignores phase matching. The largest d is a size, without its sign.", "The remaining notes are on the crystal's structure and ground state.", "The gap in r²SCAN is typically 20 to 30% too narrow, by our tests."], "structure": {"cell": {"a": 5.62, "c": 8.846}, "sites": [["Ge", "2a", 0, 0, 0], ["Si", "2c", 0, 0.5, 0.25], ["S", "8g", 0.2229, 0.2592, 0.1288]], "relaxed_in": "r²SCAN", "starting_structure": "a calculated one from the Alexandria database"}, "values": {"powder_d_pm_per_V": 17.3, "largest_d_with_pump_and_harmonic_polarised_alike_pm_per_V": 23.6, "light_polarised_for_that_d": "at θ = 55° from z and φ = −32° from x", "d_pm_per_V": {"d14": 18.4, "d31": -8.76}, "refractive_indices_for_light_polarised": {"across c": 2.256, "along c": 2.298}, "miller_ratio_pm_per_V": 0.241}, "ground_state": {"method": "r²SCAN", "program": "dft", "energy_above_hull_meV_per_atom": 9, "magnetic_order": "none"}, "notes_on_the_results": {"notes": ["Miller's ratio is the powder's d over the cube of the mean linear susceptibility. The run bounds its own numerical error at 0.05 pm/V in an entry of d."]}, "run_times": {"this_property": ["r²SCAN DFPT Raman tensors and χ⁽²⁾ with their ground state (6 atoms, 3×3×3 k-mesh, 6×6×6 k-mesh for the field's response in a reduced basis): 4.0 min on 16 vCPUs (AMD EPYC)."]}}